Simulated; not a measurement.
{"series": "A metal's adatom takes a ligand from the terrace and desorbs (the metal and its face: Ta on Ta(110); the element that it takes: F; the atoms of that element that it already has: 1; its other ligands, which are O atoms: 1)", "what_changes": "the atoms of that element on the cell's terrace", "about": "These values are gathered from the members' own records, and the series may have further members that aren't given here. A pair of members is compared in the methods that have both. The methods disagree on it if two put it in opposite orders, each by more than any stated margin, and it's otherwise too close to tell if one is within that margin. Signs are counted likewise. A percentage is null where the mean size is within the margin. Agreement between methods doesn't show that they're right.", "quantities": [{"quantity": "the barrier to the ligand's uptake, from the lowest earlier minimum, in eV", "methods_and_checks": ["Plane-wave PAW DFT on slabs in the DFT code, with no zero-point terms. A learned potential proposed the structures, r²SCAN+rVV10 converged them, and any other method is a single point on those. This sort of step hasn't been checked against measurements. In a related check of 14 measured bonds of H, O, Cl and I atoms to metals, r²SCAN+rVV10 overbound by a mean 12% (28% in the four with a halogen), where RPBE erred by 5%. RPBE has no dispersion term, so can put a state that dispersion binds, as it does a large adsorbed molecule, far too high. The methods' agreement is therefore also counted without it. Each member's path starts from just one arrangement. So a difference of several tenths of an eV, or as much as a barrier itself, may only reflect the side from which the ligand comes, or a missed path."], "members": [{"member": "1", "note": "Its own record lists a doubt. The barrier counts from before a move of 1.9 Å to the path's start, whose own saddle wasn't located. Its path ends 0.34 eV above the lowest adsorbed product found. ", "r²SCAN+rVV10": 0.68, "rev-vdW-DF2": 0.67, "RPBE": 0.73}, {"member": "4", "note": "Its own record lists a doubt. It counts from a form of the surface 0.11 eV below the prepared one. The barrier counts from before a move of 2.1 Å to the path's start, whose own saddle wasn't located. Its path ends 0.74 eV above the lowest adsorbed product found. ", "r²SCAN+rVV10": 1.03, "rev-vdW-DF2": 0.95, "RPBE": 1.03}, {"member": "9", "note": "Its own record lists a doubt. Its path ends 0.50 eV above the lowest adsorbed product found.", "r²SCAN+rVV10": 0.91, "rev-vdW-DF2": 0.8, "RPBE": 0.88}], "agreement": {"margin": 0.03, "all methods but RPBE": {"on_each_member's_sign": {"agree": 3, "disagree": 0}, "on_each_pair's_order": {"agree": 3, "disagree": 0}}, "all methods": {"on_each_member's_sign": {"agree": 3, "disagree": 0}, "on_each_pair's_order": {"agree": 3, "disagree": 0}}, "rev-vdW-DF2 against r²SCAN+rVV10": {"on_each_member's_sign": {"agree": 3, "disagree": 0}, "on_each_pair's_order": {"agree": 3, "disagree": 0}, "mean_difference": -0.0667, "mean_absolute_difference_as_percent_of_the_mean_size": 7.6, "mean_absolute_difference_in_changes_between_members_as_percent_of_their_mean_size": 28.6}, "RPBE against r²SCAN+rVV10": {"on_each_member's_sign": {"agree": 3, "disagree": 0}, "on_each_pair's_order": {"agree": 3, "disagree": 0}, "mean_difference": 0.00667, "mean_absolute_difference_as_percent_of_the_mean_size": 3.1, "mean_absolute_difference_in_changes_between_members_as_percent_of_their_mean_size": 22.9}}}, {"quantity": "the reaction energy of the ligand's uptake, to the lowest adsorbed product found, in eV", "methods_and_checks": ["Plane-wave PAW DFT on slabs in the DFT code, with no zero-point terms. A learned potential proposed the structures, r²SCAN+rVV10 converged them, and any other method is a single point on those. This sort of step hasn't been checked against measurements. In a related check of 14 measured bonds of H, O, Cl and I atoms to metals, r²SCAN+rVV10 overbound by a mean 12% (28% in the four with a halogen), where RPBE erred by 5%. RPBE has no dispersion term, so can put a state that dispersion binds, as it does a large adsorbed molecule, far too high. The methods' agreement is therefore also counted without it."], "members": [{"member": "1", "note": "Its own record lists a doubt.", "r²SCAN+rVV10": 0.32, "rev-vdW-DF2": 0.2, "RPBE": 0.1}, {"member": "4", "note": "Its own record lists a doubt. It counts from a form of the surface 0.11 eV below the prepared one.", "r²SCAN+rVV10": 0.26, "rev-vdW-DF2": 0.14, "RPBE": -0.01}, {"member": "9", "note": "Its own record lists a doubt.", "r²SCAN+rVV10": 0.22, "rev-vdW-DF2": 0.1, "RPBE": 0.01}], "agreement": {"margin": 0.03, "all methods but RPBE": {"on_each_member's_sign": {"agree": 3, "disagree": 0}, "on_each_pair's_order": {"agree": 3, "disagree": 0}}, "all methods": {"on_each_member's_sign": {"agree": 1, "disagree": 0, "too_close_to_tell": 2}, "on_each_pair's_order": {"agree": 2, "disagree": 0, "too_close_to_tell": 1}}, "rev-vdW-DF2 against r²SCAN+rVV10": {"on_each_member's_sign": {"agree": 3, "disagree": 0}, "on_each_pair's_order": {"agree": 3, "disagree": 0}, "mean_difference": -0.12, "mean_absolute_difference_as_percent_of_the_mean_size": 45.0, "mean_absolute_difference_in_changes_between_members_as_percent_of_their_mean_size": 0.0}, "RPBE against r²SCAN+rVV10": {"on_each_member's_sign": {"agree": 1, "disagree": 0, "too_close_to_tell": 2}, "on_each_pair's_order": {"agree": 2, "disagree": 0, "too_close_to_tell": 1}, "mean_difference": -0.233, "mean_absolute_difference_as_percent_of_the_mean_size": 87.5, "mean_absolute_difference_in_changes_between_members_as_percent_of_their_mean_size": 60.0}}}, {"quantity": "the desorption energy of the lowest adsorbed product found, in eV", "methods_and_checks": ["Plane-wave PAW DFT on slabs in the DFT code, with no zero-point terms. A learned potential proposed the structures, r²SCAN+rVV10 converged them, and any other method is a single point on those. This sort of step hasn't been checked against measurements. In a related check of 14 measured bonds of H, O, Cl and I atoms to metals, r²SCAN+rVV10 overbound by a mean 12% (28% in the four with a halogen), where RPBE erred by 5%. RPBE has no dispersion term, so can put a state that dispersion binds, as it does a large adsorbed molecule, far too high. The methods' agreement is therefore also counted without it."], "members": [{"member": "1", "note": "Its own record lists a doubt.", "r²SCAN+rVV10": 4.86, "rev-vdW-DF2": 4.31, "RPBE": 3.24}, {"member": "4", "note": "Its own record lists a doubt.", "r²SCAN+rVV10": 5.0, "rev-vdW-DF2": 4.46, "RPBE": 3.45}, {"member": "9", "note": "Its own record lists a doubt.", "r²SCAN+rVV10": 4.64, "rev-vdW-DF2": 4.13, "RPBE": 3.06}], "agreement": {"margin": 0.03, "all methods but RPBE": {"on_each_member's_sign": {"agree": 3, "disagree": 0}, "on_each_pair's_order": {"agree": 3, "disagree": 0}}, "all methods": {"on_each_member's_sign": {"agree": 3, "disagree": 0}, "on_each_pair's_order": {"agree": 3, "disagree": 0}}, "rev-vdW-DF2 against r²SCAN+rVV10": {"on_each_member's_sign": {"agree": 3, "disagree": 0}, "on_each_pair's_order": {"agree": 3, "disagree": 0}, "mean_difference": -0.533, "mean_absolute_difference_as_percent_of_the_mean_size": 11.0, "mean_absolute_difference_in_changes_between_members_as_percent_of_their_mean_size": 11.1}, "RPBE against r²SCAN+rVV10": {"on_each_member's_sign": {"agree": 3, "disagree": 0}, "on_each_pair's_order": {"agree": 3, "disagree": 0}, "mean_difference": -1.58, "mean_absolute_difference_as_percent_of_the_mean_size": 32.8, "mean_absolute_difference_in_changes_between_members_as_percent_of_their_mean_size": 19.4}}}, {"quantity": "the reaction energy, to the product in the gas, in eV", "methods_and_checks": ["Plane-wave PAW DFT on slabs in the DFT code, with no zero-point terms. A learned potential proposed the structures, r²SCAN+rVV10 converged them, and any other method is a single point on those. This sort of step hasn't been checked against measurements. In a related check of 14 measured bonds of H, O, Cl and I atoms to metals, r²SCAN+rVV10 overbound by a mean 12% (28% in the four with a halogen), where RPBE erred by 5%. RPBE has no dispersion term, so can put a state that dispersion binds, as it does a large adsorbed molecule, far too high. The methods' agreement is therefore also counted without it."], "members": [{"member": "1", "note": "Its own record lists a doubt.", "r²SCAN+rVV10": 5.18, "rev-vdW-DF2": 4.51, "RPBE": 3.34}, {"member": "4", "note": "Its own record lists a doubt. It counts from a form of the surface 0.11 eV below the prepared one.", "r²SCAN+rVV10": 5.25, "rev-vdW-DF2": 4.6, "RPBE": 3.45}, {"member": "9", "note": "Its own record lists a doubt.", "r²SCAN+rVV10": 4.86, "rev-vdW-DF2": 4.23, "RPBE": 3.07}], "agreement": {"margin": 0.03, "all methods but RPBE": {"on_each_member's_sign": {"agree": 3, "disagree": 0}, "on_each_pair's_order": {"agree": 3, "disagree": 0}}, "all methods": {"on_each_member's_sign": {"agree": 3, "disagree": 0}, "on_each_pair's_order": {"agree": 3, "disagree": 0}}, "rev-vdW-DF2 against r²SCAN+rVV10": {"on_each_member's_sign": {"agree": 3, "disagree": 0}, "on_each_pair's_order": {"agree": 3, "disagree": 0}, "mean_difference": -0.65, "mean_absolute_difference_as_percent_of_the_mean_size": 12.8, "mean_absolute_difference_in_changes_between_members_as_percent_of_their_mean_size": 10.3}, "RPBE against r²SCAN+rVV10": {"on_each_member's_sign": {"agree": 3, "disagree": 0}, "on_each_pair's_order": {"agree": 3, "disagree": 0}, "mean_difference": -1.81, "mean_absolute_difference_as_percent_of_the_mean_size": 35.5, "mean_absolute_difference_in_changes_between_members_as_percent_of_their_mean_size": 12.8}}}]}